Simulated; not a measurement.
{"series": "A radical breaks one of a surface atom's bonds (the etchant: Cl; the surface: Si(100)-(2×1), with one H on each dimer atom; the site: 1; the atom's end groups: Cl; the atom's bonds to the solid: 3; the atom that the radical attacks: the reacting one; the kind of bond: one to the solid)", "what_changes": "the bond", "about": "These values are gathered from the members' own records, and the series may have further members that aren't given here. A pair of members is compared in the methods that have both. The methods disagree on it if two put it in opposite orders, each by more than any stated margin, and it's otherwise too close to tell if one is within that margin. Signs are counted likewise. A percentage is null where the mean size is within the margin. Agreement between methods doesn't show that they're right.", "quantities": [{"quantity": "the reaction energy, in eV", "methods_and_checks": [{"for": ["to *Si (a back bond)"], "about": "Plane-wave PAW DFT on slabs in the DFT code, with no zero-point terms. A learned potential proposed the structures, r²SCAN+rVV10 converged them, and any other method is a single point on those. For five abstractions of H from silanes and germane by H or Br atoms in the gas, whose measured activation energies are 0.03 to 0.22 eV, r²SCAN+rVV10 and HSE06-D3(BJ) gave no barrier, and CCSD(T) on r²SCAN+rVV10's paths was 67% too low, so all missed our mark. The highest step of one atom's removal didn't predict the measured activation energies of eight whole etches of Si and SiO₂, and missed our mark. Three of those, all by halogens or their atoms, had a stage for which no path to a stable product was found, and the other five were off by 0.8 eV on average (about 80%). RPBE has no dispersion term, so can put a state that dispersion binds, as it does a large adsorbed molecule, far too high. The methods' agreement is therefore also counted without it. A value “on a cluster” is a hybrid's on the slab, corrected to the named method on a cluster that is cut from it, and so isn't independent of that hybrid's."}, {"for": ["to *SiH (a dimer bond)"], "about": "Plane-wave PAW DFT on slabs in the DFT code, with no zero-point terms. A learned potential proposed the structures, r²SCAN+rVV10 converged them, and any other method is a single point on those. For five abstractions of H from silanes and germane by H or Br atoms in the gas, whose measured activation energies are 0.03 to 0.22 eV, r²SCAN+rVV10 and HSE06-D3(BJ) gave no barrier, and CCSD(T) on r²SCAN+rVV10's paths was 67% too low, so all missed our mark. The highest step of one atom's removal didn't predict the measured activation energies of eight whole etches of Si and SiO₂, and missed our mark. Three of those, all by halogens or their atoms, had a stage for which no path to a stable product was found, and the other five were off by 0.8 eV on average (about 80%). RPBE has no dispersion term, so can put a state that dispersion binds, as it does a large adsorbed molecule, far too high. The methods' agreement is therefore also counted without it."}], "members": [{"member": "to *Si (a back bond)", "note": "Its own record lists a doubt. A search for the etchant's first reaction there has a record of its own.", "r²SCAN+rVV10": -1.64, "CCSD(T) on a cluster": -1.4, "HSE06-D3(BJ)": -1.61, "rev-vdW-DF2": -1.65, "RPBE": -1.14, "ωB97M-V on a cluster": -1.57}, {"member": "to *SiH (a dimer bond)", "note": "Its own record lists a doubt. One of its states has partly filled levels, and so no true spin state. It's to the lowest product found. The first search's product gives -1.63 eV in r²SCAN+rVV10.", "r²SCAN+rVV10": -1.9, "HSE06-D3(BJ)": -1.88, "rev-vdW-DF2": -1.85, "RPBE": -1.23}], "agreement": {"margin": 0.03, "all methods but CCSD(T) on a cluster and RPBE and ωB97M-V on a cluster": {"on_each_member's_sign": {"agree": 2, "disagree": 0}, "on_each_pair's_order": {"agree": 1, "disagree": 0}}, "all methods": {"on_each_member's_sign": {"agree": 2, "disagree": 0}, "on_each_pair's_order": {"agree": 1, "disagree": 0}}, "HSE06-D3(BJ) against r²SCAN+rVV10": {"on_each_member's_sign": {"agree": 2, "disagree": 0}, "on_each_pair's_order": {"agree": 1, "disagree": 0}, "mean_difference": 0.025, "mean_absolute_difference_as_percent_of_the_mean_size": 1.4, "mean_absolute_difference_in_changes_between_members_as_percent_of_their_mean_size": 3.8}, "rev-vdW-DF2 against r²SCAN+rVV10": {"on_each_member's_sign": {"agree": 2, "disagree": 0}, "on_each_pair's_order": {"agree": 1, "disagree": 0}, "mean_difference": 0.02, "mean_absolute_difference_as_percent_of_the_mean_size": 1.7, "mean_absolute_difference_in_changes_between_members_as_percent_of_their_mean_size": 23.1}, "RPBE against r²SCAN+rVV10": {"on_each_member's_sign": {"agree": 2, "disagree": 0}, "on_each_pair's_order": {"agree": 1, "disagree": 0}, "mean_difference": 0.585, "mean_absolute_difference_as_percent_of_the_mean_size": 33.1, "mean_absolute_difference_in_changes_between_members_as_percent_of_their_mean_size": 65.4}}}]}